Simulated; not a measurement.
{"formula": "Pb2NiPaS5", "space_group": "Cmc2_1", "property": "relaxed structure and formation energy", "method": {"name": "r²SCAN", "program": "dft", "known_error": "On compounds of Pa to Cm in our tests, with or without rVV10, it missed over 50 measured formation enthalpies by 0.07 to 0.08 eV per atom and 147 volumes by 2.2% on average. Its competing phases and elements may have used any of our builds. Put on one zero, their energies agreed within 0.13 meV per atom in nine of ten, but about one magnetic run in fifty ended in another state."}, "notes": ["A learned potential took the relaxation's first steps, and DFT finished it. No distortion of lower symmetry was looked for, except any that an order of spins or orbitals brings, so the crystal may be unstable against one.", "The values with spin–orbit coupling rest on a further run, with no atom moved and the spins started along c. All the others leave it out. With Pa to Cm we haven't tested the coupling's effect on the formation energy against measurement, and it can differ much between functionals and between programs.", "The hull is built from a list of measured and predicted phases of these elements, in the same method. Most of those were relaxed by a learned potential and then loosely by DFT, which in a few left the potential's cell as it was.", "In our tests the cohesive energies of 22 transition metals missed by 0.4 eV per atom on average, and a compound carries its elements' errors in proportion.", "In our tests the cohesive energies of Th to Cm missed by up to 1 eV per atom.", "Without spin–orbit coupling, which lowers free atoms of Tl, Pb, Bi and Po, the cohesive energy is too high.", "A label such as Pb1 counts that element's sites, in the structure's order.", "Our list of phases has no other structure of this formula, so none was compared.", "Few compounds of Pa have been made, so a missing competing phase is likelier than usual.", "Protactinium has no stable isotope, so this crystal is radioactive.", "Its gap is called direct or indirect in the zone of the magnetic cell, which is twice as large as the crystal's primitive cell and folds its bands.", "r²SCAN's large moments can open a gap in a chalcogenide or pnictide of Fe, Co or Ni that is really a metal, as FeSe is, though a real gap may also be over twice as wide.", "r²SCAN can choose the wrong magnetic order, or give one to a crystal that really has none."], "caution": "Some of these results are doubtful; see the notes after them.", "structure": {"cell": {"a": 4.022, "b": 17.026, "c": 12.48}, "sites": [["Pb", "4a", 0, 0.0877, 0], ["Pb", "4a", 0, 0.1165, 0.3308], ["Ni", "4a", 0, 0.4363, 0.2314], ["Pa", "4a", 0, 0.1945, 0.65], ["S", "4a", 0, 0.0379, 0.6519], ["S", "4a", 0, 0.2977, 0.009], ["S", "4a", 0, 0.3075, 0.289], ["S", "4a", 0, 0.3505, 0.6636], ["S", "4a", 0, 0.5, 0.8903]], "relaxed_in": "r²SCAN", "before_relaxation": {"source": "a calculated one from the Alexandria database", "space_group": "Cmc2_1", "cell": {"a": 3.966, "b": 17.236, "c": 12.718}, "sites": [["Pb", "4a", 0, 0.0823, 0], ["Pb", "4a", 0, 0.1221, 0.328], ["Ni", "4a", 0, 0.4313, 0.2333], ["Pa", "4a", 0, 0.197, 0.6407], ["S", "4a", 0, 0.0439, 0.6508], ["S", "4a", 0, 0.2918, 0.0001], ["S", "4a", 0, 0.304, 0.2804], ["S", "4a", 0, 0.3519, 0.6602], ["S", "4a", 0, 0.4985, 0.8834]]}}, "values": {"formation_energy_eV_per_atom": -1.036, "energy_above_hull_meV_per_atom": 20, "cohesive_energy_eV_per_atom": 4.53, "band_gap_eV": 0.46, "gap_is_direct": false, "least_direct_gap_eV": 0.47, "density_g_per_cm3": 6.72, "volume_Å3_per_atom": 23.74, "magnetic_order": "antiferromagnetic", "kind_of_order_is_decided_in_this_method": true, "net_moment_μB_per_formula_unit": 0.0, "formation_energy_with_spin_orbit_eV_per_atom": -0.988, "band_gap_with_spin_orbit_eV": 0.42, "dimensions_of_bonding": 3, "is_polar": true, "nearest_neighbours_Å": {"Ni–S": 2.26, "Pa–S": 2.66, "Pb–S": 2.85}, "neighbours": {"Pb1": "5 S (2 at 2.85, 1 at 2.86 and 2 at 3.05 Å) [1 more S at 3.58 Å]", "Pb2": "8 S at 2.92 to 3.45 Å", "Ni": "4 S (1 at 2.26, 2 at 2.28 and 1 at 2.31 Å) and 2 Pa at 3.17 Å [NiS₄ tetrahedron, angles 101 to 123°]", "Pa": "6 S (3 at 2.66, 1 at 2.67 and 2 at 2.68 Å) and 2 Ni at 3.17 Å [PaS₆ octahedron, angles 82 to 98°]", "S1": "2 Ni at 2.28 Å (123° apart), 1 Pa at 2.67 Å and 2 Pb at 2.86 and 3.45 Å", "S2": "2 Pa at 2.68 Å (97° apart) and 2 Pb at 3.33 Å", "S3": "1 Ni at 2.31 Å, 2 Pa at 2.66 Å and 1 Pb at 3.29 Å", "S4": "1 Pa at 2.66 Å and 4 Pb (2 at 2.95 and 2 at 3.05 Å)", "S5": "1 Ni at 2.26 Å and 4 Pb (2 at 2.85 and 2 at 2.92 Å)"}, "shortest_distances_of_other_pairs_Å": {"Pb–Ni": 3.87}, "lowest_mixture_of_other_formulas": [{"formula": "PbS", "space_group": "Fm-3m", "share_of_atoms": 0.444, "formation_energy_eV_per_atom": -0.666, "structure_is_from": "the Materials Project"}, {"formula": "Ni3Pa6S14", "space_group": "P3", "share_of_atoms": 0.319, "formation_energy_eV_per_atom": -1.632, "structure_is_from": "Alexandria"}, {"formula": "NiS", "space_group": "P6_3/mmc", "share_of_atoms": 0.139, "formation_energy_eV_per_atom": -0.486}, {"formula": "Pa2S5", "space_group": "C2/c", "share_of_atoms": 0.097, "formation_energy_eV_per_atom": -1.766, "structure_is_from": "Alexandria"}], "energy_above_that_mixture_meV_per_atom": 20}, "notes_on_the_results": {"notes": ["Through its 5 S, Pb1 shares a face with 1 Pb, edges with 3 Pb, and corners with 4 Pb (Pb–S–Pb 149 to 164°), 4 Ni and 3 Pa. Through its 8 S, Pb2 shares faces with 3 Pb, edges with 1 Pb, 2 Ni and 3 Pa, and corners with 4 Pb, 1 Ni and 3 Pa. Through its 4 S, Ni shares edges with 2 Pb and 2 Pa, and corners with 5 Pb and 2 Ni (Ni–S–Ni 123°). Through its 6 S, Pa shares edges with 3 Pb, 2 Ni and 2 Pa, and corners with 6 Pb.", "The formation energy is relative to fcc Pb, ferromagnetic fcc Ni, tetragonal Pa and orthorhombic S₈.", "Spin–orbit coupling changes the gap by at most a third, and on average narrows the direct gaps by under a third of the least one, so the bands are taken not to be inverted by it. Its band edges weren't searched for again with spin–orbit coupling, so its gap with that may be too wide."]}, "run_times": {"relaxation_and_ground_state": ["The learned potential PET-OMat, first guess at the structure, which DFT may not use (18 atoms): 9 s on 4 vCPUs (Intel Xeon).", "r²SCAN single point, 6 runs (18 atoms): from 30 s (24 k-points, light settings) to 83 s (24 k-points, spin-polarised) on 4 vCPUs (Intel Xeon), summing to 5.4 min.", "r²SCAN single point, 11 runs (spin-polarised): from 21 s (36 atoms, 12 k-points, light settings) to 3.6 min (36 atoms, 90 k-points) on 16 vCPUs, summing to 8.6 min.", "r²SCAN relaxation, 2 runs (spin-polarised): 1.8 min (18 atoms, 120 k-points, 10 steps) and 2.0 min (36 atoms, 36 k-points, 5 steps) on 16 vCPUs (Intel Xeon).", "r²SCAN single point with band energies, 4 runs (36 atoms, spin-polarised): from 2.4 min (15 k-points, bands at 16 k-points) to 9.8 min (90 k-points, bands at 125 k-points) on 16 vCPUs (Intel Xeon), summing to 20 min.", "r²SCAN+SOC single point with band energies (36 atoms, 15 k-points, bands at 16 k-points): 4.9 min on 16 vCPUs (Intel Xeon).", "Together these used 10 vCPU-hours."]}}